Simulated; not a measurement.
{"formula": "Ce2Br5Cl", "space_group": "Pm", "property": "relaxed structure and formation energy", "method": {"name": "r²SCAN+U (U = 1 eV on Ce)", "program": "dft", "known_error": "On oxides and halides of Ce and uranium in our tests, it missed measured formation enthalpies by 0.04 eV per atom on average."}, "notes": ["A learned potential took the relaxation's first steps, and DFT finished it. No distortion of lower symmetry was looked for, except any that an order of spins or orbitals brings, so the crystal may be unstable against one.", "The hull is built from a list of measured and predicted phases of these elements, in the same method. Most of those were relaxed by a learned potential and then loosely by DFT, which in a few left the potential's cell as it was.", "The energies of the metals with a U, and of O₂, F₂ and Cl₂, each have a shift that is fitted to measured formation enthalpies.", "A label such as Ce1 counts that element's sites, in the structure's order.", "The formation energy is relative to Ce's fitted energy, solid Br₂ and Cl₂'s fitted energy.", "Our list of phases has no other structure of this formula, so none was compared.", "In our tests on UO₂, CeO₂ and CeF₃, the gap in r²SCAN+U was about 1 to 3 eV too narrow (against the measured gaps in Chen and Kaltsoyannis, J. Phys. Chem. C 126, 11426, 2022; Lukens et al., Chemical Science, 2023; and Itoh et al., Journal of Luminescence, 2009).", "r²SCAN+U can choose the wrong magnetic order, or give one to a crystal that really has none."], "caution": "Some of these results are doubtful; see the notes after them.", "values": {"formation_energy_eV_per_atom": -2.322, "energy_above_hull_meV_per_atom": 4, "band_gap_eV": 1.93, "gap_is_direct": false, "least_direct_gap_eV": 1.96, "density_g_per_cm3": 4.87, "volume_Å3_per_atom": 30.5, "magnetic_order": "ferromagnetic", "kind_of_order_is_decided_in_this_method": false, "net_moment_μB_per_formula_unit": 2.0, "dimensions_of_bonding": 3, "is_polar": true, "nearest_neighbours_Å": {"Ce–Cl": 2.93, "Ce–Br": 3.05}, "neighbours": {"Ce1": "2 Cl at 2.93 Å and 7 Br at 3.05 to 3.28 Å [CeCl₂Br₇ tricapped trigonal prism]", "Ce2": "8 Br at 3.05 to 3.23 Å and 1 Cl at 3.09 Å [CeBr₈Cl tricapped trigonal prism]", "Br1, Br3 and Br5": "3 Ce at 3.05 to 3.28 Å", "Br2": "3 Ce (2 at 3.05 and 1 at 3.12 Å)", "Br4": "3 Ce (2 at 3.08 and 1 at 3.15 Å)", "Cl": "3 Ce (2 at 2.93 and 1 at 3.09 Å)"}, "lowest_mixture_of_other_formulas": [{"formula": "CeBr3", "space_group": "P6_3/m", "share_of_atoms": 0.5, "formation_energy_eV_per_atom": -2.246, "structure_is_from": "the Materials Project"}, {"formula": "CeBr2Cl", "space_group": "P2_1/m", "share_of_atoms": 0.5, "formation_energy_eV_per_atom": -2.406, "structure_is_from": "OQMD"}], "energy_above_that_mixture_meV_per_atom": 4}, "structure": {"cell": {"a": 7.901, "b": 4.404, "c": 7.986, "beta": 118.58}, "sites": [["Ce", "1a", 0, 0, 0], ["Ce", "1b", 0.3296, 0.5, 0.6681], ["Br", "1a", 0.0481, 0, 0.4318], ["Br", "1a", 0.3682, 0, 0.9494], ["Br", "1a", 0.5856, 0, 0.6341], ["Br", "1b", 0.2788, 0.5, 0.2518], ["Br", "1b", 0.7525, 0.5, 0.037], ["Cl", "1b", 0.9864, 0.5, 0.7518]], "relaxed_in": "r²SCAN+U (U = 1 eV on Ce)", "before_relaxation": {"source": "a calculated one from the Open Quantum Materials Database", "space_group": "Pm", "cell": {"a": 7.944, "b": 4.475, "c": 7.995, "beta": 118.89}, "sites": [["Ce", "1a", 0, 0, 0], ["Ce", "1b", 0.3288, 0.5, 0.6693], ["Br", "1a", 0.0455, 0, 0.4286], ["Br", "1a", 0.3696, 0, 0.9527], ["Br", "1a", 0.5842, 0, 0.6333], ["Br", "1b", 0.2801, 0.5, 0.2532], ["Br", "1b", 0.7516, 0.5, 0.0366], ["Cl", "1b", 0.986, 0.5, 0.749]]}}, "notes_on_the_results": {"notes": ["Another state ties with parallel spins, which are shown by convention.", "The lowest orders that were compared lie within 1 meV per magnetic atom of each other, so in this method the crystal would order only below about 10 K, if at all, unless other pairs of spins couple more strongly.", "Through its 7 Br and 2 Cl, Ce1 shares faces with 2 Ce, and edges with 6 Ce. Through its 8 Br and 1 Cl, Ce2 shares faces with 2 Ce, and edges with 6 Ce.", "The relaxed crystal is itself among the listed phases, one from OQMD.", "The magnetic order is undecided, since the lowest states are too close to rank with confidence.", "The gap depends on the order: in r²SCAN+U and on the same k-points, another state, with opposed spins and no net moment, has a gap that is 0.08 eV wider.", "Occupations of the f shells' natural orbitals, out of 1 for each spin, with U = 1 eV on Ce: Ce1, majority 1.00, 0.02 × 4, 0.01 × 2 and minority 0.02 × 3, 0.01 × 3, 0.00; Ce2, majority 1.00, 0.02 × 5, 0.01 and minority 0.02 × 2, 0.01 × 4, 0.00.", "The electrons with a U may settle in several states, and this is the lowest that a search found in this cell. The orbitals with a U have less symmetry than the starting structure, and the atoms were free to follow. The moment on Ce is the spin alone, without the orbital moment, which opposes the spin and is usually larger.", "The band gap is indirect, from the zone-boundary point k = (0.5, 0, 0) to the zone-boundary point k = (0.5, 0.5, 0). Both edges of the gap belong to the majority spin. The least direct gap within one spin lies at Γ. Here k is in the reciprocal axes of the conventional cell."]}, "run_times": {"relaxation_and_ground_state": ["The learned potential PET-MAD, first guess at the structure, which DFT may not use (8 atoms): 10 s on 4 vCPUs (AMD EPYC).", "r²SCAN+U single point, 15 runs (spin-polarised): from 57 s (8 atoms, 36 k-points, light settings) to 2.7 min (8 atoms, 45 k-points) on 4 vCPUs (Intel Xeon), summing to 24 min.", "r²SCAN+U single point, 3 runs: from 42 s (16 atoms, 24 k-points, spin-polarised, light settings) to 2.9 min (16 atoms, 100 k-points, spin-polarised) on 16 vCPUs (Intel Xeon), summing to 5.9 min.", "r²SCAN+U search for the lowest filling of the orbitals, 2 runs (8 atoms, 12 k-points, spin-polarised, light settings): 40 s to 3.5 min each on 4 vCPUs (Intel Xeon).", "r²SCAN+U relaxation, 5 runs (8 atoms, spin-polarised): from 1.9 min (45 k-points, 4 steps) to 6.3 min (200 k-points, 2 steps) on 16 vCPUs (Intel Xeon), summing to 21 min.", "r²SCAN+U single point, with its SCF unconverged (8 atoms, 36 k-points, light settings): 8.3 min on 4 vCPUs (Intel Xeon).", "r²SCAN+U single point with band energies, 2 runs (8 atoms, 200 k-points, spin-polarised): 84 s (bands at 177 k-points) and 2.4 min (bands at 105 k-points) on 16 vCPUs.", "Together these used 11 vCPU-hours."]}}